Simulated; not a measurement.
{"material": "amorphous Ga₀.₈Hf₀.₂O₁.₆ on Ge", "family": "amorphous insulators on silicon, germanium and other cubic channels", "design": {"channel": "Ge", "host": "Ga", "guest": "Hf", "share": 0.2, "nitrogen": 0}, "what": "one cell of amorphous Ga₀.₈Hf₀.₂O₁.₆", "formula": "Ga36Hf9O72", "method": "Quenched from the melt with the learned potential PET-MAD, which also gave the vibrations, and relaxed with its cell in r²SCAN (our DFT code). The gap with vibrations is from one snapshot, so its difference from the gap at rest is noisy. A gap is at Γ. It passes over one filled level for every 20 anions, and up to as many empty ones that are spread over fewer than ten atoms. The optical permittivity is from r²SCAN in VASP.", "check_against_measurements": {"summary": "This method failed its check, against internal photoemission from one group on 12 channels and photoemission from seven groups on silicon. Between channels, a change in the insulator's conduction edge over the channel's valence edge was 0.68 eV off (root mean square), where 0.5 was allowed and predicting no change gives 0.70. A change of insulator was 0.69 eV off for electrons, against 0.64, and 0.87 for holes, against 0.92. Without silica, both were about twice as far off as predicting no change. Against internal photoemission, the conduction edges of insulators other than silica lay 0.5 eV too low on silicon, on average, and 0.5 eV too high on germanium. Barriers for holes were 0.7 eV too high on average, and Al₂O₃'s and HfO₂'s on silicon 0.9 to 2.3 eV too high. Nine of the alloy channels weren't compared, SiGe among them. The channel's gap, which the barrier for electrons subtracts, is unchecked, as are the density, the permittivity and the bonds.", "properties": {}}, "caveats": ["By our own rule, a cell is partly crystallised if its cations' strongest Bragg peak is over half a perfect crystal's. Glassy ones have 0.15 to 0.4 of it, and some lie between.", "The hybrid's gaps of these glasses can miss those of real films by about 2 eV either way. Silica's is 9.9 eV against a measured 8.9 (Afanas'ev and Stesmans, 2000)."], "quench_ps": 14.7, "partly_crystallised": false, "density_g_cm3": 6.16, "optical_permittivity_zz": 3.647, "gap_ev": {"r2scan": 3.143, "hse06": 4.254, "dielectric_dependent_pbe0": 5.233, "dielectric_dependent_pbe0_with_vibrations": 5.027}, "cations": {"Ga": {"anions_around": 4.583, "median_bond_angstrom": 1.89}, "Hf": {"anions_around": 6.556, "median_bond_angstrom": 2.121}}, "largest_force_left_ev_angstrom": 0.025, "structure_from_learned_potential": {"lattice_angstrom": [[11.245, 0.0, 0.0], [0.0, 11.245, 0.0], [0.0, 0.0, 11.245]], "sites_fractional": [["O", 0.422, 0.2311, 0.4451], ["Ga", 0.2751, 0.2033, 0.7244], ["O", 0.6435, 0.6835, 0.6881], ["O", 0.6336, 0.9437, 0.0782], ["Ga", 0.4567, 0.647, 0.2033], ["O", 0.4865, 0.7884, 0.4581], ["Ga", 0.6968, 0.5521, 0.0627], ["O", 0.1016, 0.4657, 0.9798], ["O", 0.9601, 0.1074, 0.1989], ["Ga", 0.249, 0.2565, 0.2381], ["O", 0.3467, 0.9208, 0.3422], ["O", 0.227, 0.0309, 0.5414], ["O", 0.9091, 0.5943, 0.9813], ["O", 0.9394, 0.069, 0.4852], ["O", 0.5321, 0.8268, 0.8339], ["O", 0.2172, 0.6314, 0.8423], ["O", 0.348, 0.7494, 0.9778], ["O", 0.091, 0.9147, 0.2433], ["Ga", 0.5327, 0.1099, 0.7994], ["Ga", 0.7754, 0.5873, 0.6338], ["O", 0.0205, 0.748, 0.8596], ["O", 0.7066, 0.7102, 0.0261], ["O", 0.2573, 0.9353, 0.8403], ["O", 0.1162, 0.6007, 0.6369], ["O", 0.8657, 0.2972, 0.8767], ["Ga", 0.7819, 0.3438, 0.2247], ["Hf", 0.9869, 0.5091, 0.1152], ["O", 0.1072, 0.967, 0.0007], ["Ga", 0.3254, 0.5788, 0.9729], ["Ga", 0.5977, 0.3337, 0.6376], ["O", 0.7297, 0.0736, 0.3838], ["Ga", 0.288, 0.9598, 0.6857], ["O", 0.3595, 0.3764, 0.2616], ["Ga", 0.2386, 0.9777, 0.2286], ["Ga", 0.7308, 0.8266, 0.1418], ["O", 0.6426, 0.015, 0.7079], ["O", 0.3957, 0.0887, 0.692], ["Ga", 0.9826, 0.9755, 0.1061], ["O", 0.1004, 0.271, 0.4939], ["Hf", 0.0359, 0.5588, 0.8336], ["O", 0.5118, 0.0289, 0.4621], ["O", 0.6992, 0.6233, 0.4704], ["O", 0.8713, 0.1125, 0.7169], ["Ga", 0.0746, 0.7511, 0.2566], ["O", 0.8706, 0.2869, 0.3548], ["Ga", 0.3529, 0.08, 0.4435], ["O", 0.7535, 0.219, 0.1191], ["Ga", 0.1956, 0.3153, 0.9714], ["O", 0.2861, 0.1984, 0.8819], ["Ga", 0.4978, 0.3865, 0.9184], ["Ga", 0.8803, 0.1185, 0.3347], ["O", 0.1365, 0.3734, 0.2697], ["O", 0.4936, 0.8016, 0.1821], ["O", 0.4156, 0.6319, 0.6588], ["O", 0.1098, 0.7268, 0.0932], ["Ga", 0.9119, 0.2161, 0.0318], ["Ga", 0.9949, 0.2341, 0.7884], ["O", 0.3302, 0.4139, 0.9565], ["O", 0.4716, 0.0518, 0.9453], ["O", 0.0616, 0.2164, 0.9398], ["O", 0.955, 0.744, 0.3786], ["O", 0.2703, 0.8134, 0.6086], ["Ga", 0.5125, 0.6703, 0.7914], ["Hf", 0.2415, 0.5284, 0.3023], ["O", 0.2819, 0.3446, 0.6502], ["O", 0.5111, 0.4378, 0.5439], ["O", 0.5152, 0.2891, 0.0581], ["Hf", 0.7646, 0.0639, 0.5732], ["O", 0.426, 0.59, 0.3566], ["O", 0.3145, 0.5875, 0.1442], ["Ga", 0.1287, 0.4152, 0.5922], ["Ga", 0.5086, 0.3765, 0.199], ["Ga", 0.3182, 0.7981, 0.4477], ["O", 0.7092, 0.8278, 0.3065], ["O", 0.9437, 0.3428, 0.1308], ["O", 0.5368, 0.086, 0.2403], ["O", 0.5558, 0.5286, 0.1498], ["O", 0.6562, 0.2108, 0.5503], ["O", 0.7196, 0.4323, 0.674], ["Ga", 0.2396, 0.0691, 0.9732], ["Ga", 0.7998, 0.04, 0.8515], ["Ga", 0.7986, 0.7666, 0.4471], ["Hf", 0.548, 0.9219, 0.3248], ["O", 0.8859, 0.0583, 0.9869], ["O", 0.7929, 0.869, 0.8372], ["O", 0.8853, 0.6954, 0.5825], ["Hf", 0.4682, 0.8823, 0.0045], ["O", 0.4788, 0.5596, 0.8995], ["O", 0.6726, 0.134, 0.8991], ["O", 0.2031, 0.7045, 0.3785], ["O", 0.0023, 0.4786, 0.4843], ["O", 0.2442, 0.118, 0.3188], ["O", 0.7425, 0.8832, 0.5583], ["O", 0.8009, 0.505, 0.1818], ["Ga", 0.083, 0.1173, 0.546], ["Ga", 0.8699, 0.758, 0.9423], ["Ga", 0.6733, 0.8497, 0.7213], ["Ga", 0.0153, 0.6415, 0.4988], ["O", 0.8886, 0.8374, 0.0952], ["O", 0.6687, 0.4449, 0.9415], ["O", 0.2283, 0.2019, 0.0915], ["O", 0.0529, 0.3925, 0.7398], ["O", 0.068, 0.5778, 0.2584], ["O", 0.8659, 0.5568, 0.7728], ["O", 0.3192, 0.9657, 0.087], ["Ga", 0.2582, 0.6648, 0.6839], ["Ga", 0.3674, 0.3673, 0.5101], ["O", 0.6255, 0.3215, 0.3007], ["O", 0.2496, 0.4733, 0.474], ["Ga", 0.7822, 0.4229, 0.8284], ["Hf", 0.5272, 0.6193, 0.5044], ["Ga", 0.0158, 0.3536, 0.379], ["Ga", 0.5856, 0.1798, 0.3914], ["Hf", 0.6081, 0.1302, 0.0688], ["Hf", 0.1688, 0.8039, 0.9498], ["O", 0.5228, 0.2869, 0.7794], ["O", 0.1147, 0.147, 0.7049]]}, "structure_after_r2scan": {"lattice_angstrom": [[11.226, -0.129, 0.083], [-0.129, 11.343, 0.008], [0.083, 0.008, 11.156]], "sites_fractional": [["O", 0.4225, 0.2294, 0.4487], ["Ga", 0.2703, 0.195, 0.7189], ["O", 0.6442, 0.6842, 0.6891], ["O", 0.6315, 0.9483, 0.0918], ["Ga", 0.4568, 0.6445, 0.2033], ["O", 0.493, 0.7876, 0.4514], ["Ga", 0.6997, 0.5563, 0.0617], ["O", 0.1003, 0.4737, 0.9783], ["O", 0.9632, 0.1103, 0.195], ["Ga", 0.2491, 0.2537, 0.2399], ["O", 0.348, 0.925, 0.3448], ["O", 0.2247, 0.0369, 0.5488], ["O", 0.9028, 0.5996, 0.98], ["O", 0.9349, 0.0678, 0.4809], ["O", 0.5359, 0.8243, 0.8389], ["O", 0.2192, 0.634, 0.8414], ["O", 0.3479, 0.746, 0.9836], ["O", 0.0895, 0.9126, 0.2423], ["Ga", 0.5313, 0.1077, 0.8001], ["Ga", 0.7731, 0.5875, 0.6342], ["O", 0.0239, 0.7508, 0.8581], ["O", 0.7035, 0.7146, 0.0265], ["O", 0.2664, 0.9265, 0.8385], ["O", 0.1134, 0.606, 0.6381], ["O", 0.8598, 0.2957, 0.8759], ["Ga", 0.7821, 0.3472, 0.2248], ["Hf", 0.9858, 0.5178, 0.1125], ["O", 0.1174, 0.9687, 0.9992], ["Ga", 0.3221, 0.5756, 0.9718], ["Ga", 0.5949, 0.3333, 0.635], ["O", 0.7245, 0.0706, 0.3774], ["Ga", 0.2931, 0.9557, 0.6825], ["O", 0.3604, 0.3744, 0.2676], ["Ga", 0.2377, 0.9777, 0.2333], ["Ga", 0.7329, 0.8299, 0.1413], ["O", 0.6362, 0.0121, 0.7051], ["O", 0.3966, 0.0876, 0.6926], ["Ga", 0.9882, 0.9799, 0.1009], ["O", 0.0931, 0.2695, 0.4947], ["Hf", 0.0364, 0.5614, 0.8309], ["O", 0.5122, 0.0282, 0.4633], ["O", 0.7005, 0.6239, 0.4697], ["O", 0.8639, 0.115, 0.7127], ["Ga", 0.0786, 0.7487, 0.2585], ["O", 0.8666, 0.2845, 0.3547], ["Ga", 0.3532, 0.078, 0.4441], ["O", 0.753, 0.2182, 0.1212], ["Ga", 0.1991, 0.3085, 0.9722], ["O", 0.2833, 0.1944, 0.8775], ["Ga", 0.4978, 0.3877, 0.918], ["Ga", 0.8776, 0.1189, 0.3307], ["O", 0.1379, 0.3683, 0.2712], ["O", 0.4944, 0.7985, 0.1853], ["O", 0.4155, 0.6353, 0.6579], ["O", 0.103, 0.7213, 0.0935], ["Ga", 0.912, 0.2189, 0.0367], ["Ga", 0.993, 0.2404, 0.7904], ["O", 0.3283, 0.4112, 0.9566], ["O", 0.4624, 0.0499, 0.9486], ["O", 0.058, 0.2295, 0.9433], ["O", 0.9577, 0.7391, 0.3789], ["O", 0.2754, 0.8137, 0.6015], ["Ga", 0.5118, 0.6706, 0.792], ["Hf", 0.2401, 0.5244, 0.3028], ["O", 0.2798, 0.3367, 0.6474], ["O", 0.51, 0.4394, 0.5444], ["O", 0.5145, 0.291, 0.0583], ["Hf", 0.7589, 0.0645, 0.5711], ["O", 0.4255, 0.5884, 0.3581], ["O", 0.3147, 0.5815, 0.1438], ["Ga", 0.1283, 0.4105, 0.5905], ["Ga", 0.509, 0.3786, 0.2006], ["Ga", 0.3259, 0.7946, 0.4405], ["O", 0.7147, 0.8293, 0.3073], ["O", 0.9411, 0.3502, 0.1324], ["O", 0.5305, 0.0935, 0.2425], ["O", 0.5563, 0.5292, 0.1495], ["O", 0.6565, 0.2131, 0.5477], ["O", 0.7154, 0.4336, 0.6739], ["Ga", 0.2653, 0.0629, 0.9745], ["Ga", 0.8017, 0.0411, 0.852], ["Ga", 0.8012, 0.7677, 0.4472], ["Hf", 0.5565, 0.9269, 0.3234], ["O", 0.8922, 0.0627, 0.9832], ["O", 0.7953, 0.8719, 0.8349], ["O", 0.884, 0.6978, 0.5844], ["Hf", 0.4705, 0.8767, 0.0099], ["O", 0.4765, 0.5577, 0.8979], ["O", 0.6696, 0.1239, 0.9022], ["O", 0.2091, 0.7034, 0.3707], ["O", 0.0021, 0.4762, 0.4862], ["O", 0.2416, 0.1168, 0.3227], ["O", 0.7432, 0.8836, 0.5573], ["O", 0.7994, 0.5082, 0.1823], ["Ga", 0.0766, 0.1162, 0.5472], ["Ga", 0.8714, 0.762, 0.9387], ["Ga", 0.6744, 0.8505, 0.7212], ["Ga", 0.0119, 0.638, 0.5023], ["O", 0.8891, 0.8444, 0.0886], ["O", 0.668, 0.4485, 0.9412], ["O", 0.2378, 0.1961, 0.0917], ["O", 0.0532, 0.3955, 0.7398], ["O", 0.0687, 0.5723, 0.2607], ["O", 0.8677, 0.554, 0.7694], ["O", 0.3231, 0.9561, 0.0939], ["Ga", 0.2579, 0.6685, 0.6809], ["Ga", 0.3669, 0.367, 0.5072], ["O", 0.6254, 0.3239, 0.3003], ["O", 0.2499, 0.4739, 0.4781], ["Ga", 0.7812, 0.4214, 0.8268], ["Hf", 0.5284, 0.6199, 0.5039], ["Ga", 0.0121, 0.3528, 0.3789], ["Ga", 0.5836, 0.1823, 0.3914], ["Hf", 0.6036, 0.1347, 0.0728], ["Hf", 0.1708, 0.8038, 0.9512], ["O", 0.5255, 0.2846, 0.782], ["O", 0.1053, 0.1484, 0.7071]]}, "run_times": ["r²SCAN and HSE06 on the channel's crystal in our DFT code (8 atoms): 44 s on 16 vCPUs (Intel Xeon).", "melt, quench and vibrations of the glass with PET-MAD, 6 runs (117 atoms): 2,492 to 3,789 s each on 4 vCPUs (AMD EPYC).", "r²SCAN relaxation of the glass in our DFT code, 6 runs (117 atoms): 137 to 521 s each on 16 vCPUs (AMD EPYC, Intel Xeon).", "levels of the glass in our DFT code, once with HSE06 and twice with dielectric-dependent PBE0, 6 runs (117 atoms): 489 to 868 s each on 16 vCPUs (AMD EPYC).", "melt and quench of the insulator on the channel with PET-MAD, 10 runs (247 atoms): 598 to 1,613 s each on 16 vCPUs (AMD EPYC, Intel Xeon).", "r²SCAN relaxation of the stack in our DFT code, 10 runs (247 atoms): 286 to 769 s each on 16 vCPUs (Intel Xeon)."]}